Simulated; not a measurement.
{"formula": "Fe3Si", "space_group": "Fm-3m", "property": "relaxed structure and ground state", "method": {"name": "rev-vdW-DF2", "program": "VASP 6.6.1", "in_general": "The crystal is relaxed with density functional theory in VASP, a plane-wave PAW code, using rev-vdW-DF2, a nonlocal van der Waals functional, with spin. DFT starts from a learned potential's guess (PET-MAD or PET-OMat) where that lies near the starting structure, and from the starting structure too where the guess goes far. A few collinear magnetic orders are tried wherever a moment survives, and the relaxation keeps the starting symmetry unless such an order lowers it. All this is at 0 K, for perfectly ordered crystals, without zero-point energy, spin–orbit coupling or a Hubbard U. VASP gives the energies, forces and stresses, and our own optimiser moves the atoms and the cell, with the stress corrected for the finite cutoff.", "caveats": ["This functional's exchange is a GGA's, which makes a magnetic insulator's gap far too narrow, or closes it. In our test rev-vdW-DF2 gave NiCl₂ 1.0 eV, where HSE06 gave 4.2."]}, "notes": ["This functional's exchange is a GGA's, which makes a magnetic insulator's gap far too narrow, or closes it. In our test rev-vdW-DF2 gave NiCl₂ 1.0 eV, where HSE06 gave 4.2."], "structure": {"cell": {"a": 5.571}, "sites": [["Fe", "4a", 0, 0, 0], ["Fe", "8c", 0.25, 0.25, 0.25], ["Si", "4b", 0.5, 0.5, 0.5]], "relaxed_in": "rev-vdW-DF2", "starting_structure": "a measured one from the Crystallography Open Database", "before_relaxation": {"space_group": "Fm-3m", "cell": {"a": 5.662}, "sites": [["Fe", "4a", 0, 0, 0], ["Fe", "8c", 0.25, 0.25, 0.25], ["Si", "4b", 0.5, 0.5, 0.5]]}}, "values": {"volume_Å3_per_atom": 10.81, "density_g_per_cm3": 7.52, "formation_energy_eV_per_atom": -0.315, "band_gap_eV": 0.0, "magnetic_order": "ferromagnetic", "net_spin_moment_μB_per_formula_unit": 4.93, "largest_atomic_spin_moment_μB": 2.51}, "measured": ["Measured at an unlisted temperature: a = 5.662 Å (Buschow et al., Journal of Magnetism and Magnetic Materials, 1983; COD 9015475). The relaxed volume is 4.7% smaller."], "notes_on_the_results": {"notes": ["Relaxed Fe₃Si: space group Fm-3m, 4 atoms in the primitive cell, 10.81 Å³ per atom, 7.52 g/cm³", "Neighbours: Fe1 has 8 Fe at 2.41 Å and 6 Si at 2.79 Å. Fe2 has 4 Si at 2.41 Å and 10 Fe (4 at 2.41 and 6 at 2.79 Å). Si has 14 Fe (8 at 2.41 and 6 at 2.79 Å). The shortest Si–Si distance is 3.94 Å.", "Formation energy: −0.315 eV per atom, from ferromagnetic bcc Fe (space group Im-3m) and Si (space group Fd-3m).", "Magnetism: ferromagnetic, with a net moment of 4.93 μB per formula unit (μ₀M = 1.328 T). The moments within atomic spheres, whose radii are about 0.4 of each atom's shortest bond and so grow with it, are Fe1 2.51, Fe2 1.27, Si −0.06 μB.", "This is the lowest state found from 14 collinear starts. On the structure relaxed from parallel spins, rougher runs with fewer k-points give the states these energies in meV per Fe, by the share of pairs that are opposed: parallel, 0; 1/4 of Fe1–Fe2 at 2.41 Å, half of Fe2–Fe2 at 2.79 Å and half of Fe1–Fe1 at 3.94 Å, +51; 1/4 of Fe1–Fe2 at 2.41 Å, 1/3 of Fe2–Fe2 at 2.79 Å and half of Fe1–Fe1 at 3.94 Å, +61. With each relaxed and with the full k-points, the best other state lies 48 meV per Fe higher. The list leaves out further states, from +105 up.", "Band gap (rev-vdW-DF2): none, so it is a metal. The density of states at the Fermi level, averaged over about 0.1 eV, is 0.73 per eV per atom. Its spin polarisation is 14%, in favour of the minority spin."]}, "run_times": {"this_calculation": ["VASP, rev-vdW-DF2 single point, 15 runs: from 21 s (4 atoms, 5×5×5 k-mesh, spin-polarised, light settings) to 9.6 min (4 atoms, 8×8×8 k-mesh, spin-polarised, light settings) on 16 vCPUs, summing to 46 min.", "VASP, rev-vdW-DF2 single point (16 atoms, 128 k-points, spin-polarised, light settings): 4.2 min on 32 vCPUs (Intel Xeon).", "The learned potential PET-OMat, finite-difference Hessian to precondition DFT's relaxation, 3 runs: from 9 s (8 atoms) to 10 s (4 atoms) on 4 vCPUs (AMD EPYC), summing to 29 s.", "VASP, rev-vdW-DF2 relaxation, 3 runs (spin-polarised): from 91 s (4 atoms, 432 k-points, 3 steps) to 7.5 min (8 atoms, 256 k-points, 4 steps) on 16 vCPUs, summing to 12 min.", "VASP, rev-vdW-DF2 single point with band energies (4 atoms, 14×14×14 k-mesh, bands at 96 k-points, spin-polarised): 82 s on 16 vCPUs (Intel Xeon).", "Together these used 18 vCPU-hours."]}}